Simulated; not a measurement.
{"formula": "InP", "crystal": "InP", "space_group": "F-43m", "property": "how much a point defect lowers the lattice thermal conductivity", "of": {"defect": "H on P's site", "site": "4c (0.25, 0.25, 0.25)", "charge": 2, "unpaired_electrons": 0, "guest's_distance_from_that_site_in_r²SCAN_Å": 0.92, "masses_amu": {"H": 1.0, "P": 31.0}, "1e20_per_cm3_as_percent_of_the_atoms": 0.26}, "series": ["Defects on P's site in InP, at a charge of +2, as scatterers of heat", "H on P's site in InP, at each charge, as a scatterer of heat", "H on P's site in different crystals, at a charge of +2, as a scatterer of heat"], "method": {"programs": "VASP 6.6.1 for the forces, phono3py 4.13 for three-phonon scattering and the Boltzmann equation, FourPhonon 1.3 for four-phonon scattering, and our own scripts for the sum over the three lowest branches, isotope scattering (by Tamura's formula), relaxations, force constants and T-matrix", "steps": ["The defect's spin and starting structure were taken from a separate search of ours in VASP, among several structures. By that search's energies in r²SCAN+rVV10, set against HSE06's band edges, this is its stable charge for Fermi levels from 0 to 0.58 eV above the valence-band top, in a gap of 1.42 eV.", "It was relaxed in r²SCAN in supercells of 64 and 216 sites, and from r²SCAN's structure in HSE06 and in PBEsol in 64, each at that method's own lattice constants, in a uniform background charge. Since one k-point can distort a defect in the small supercell, r²SCAN relaxed it there with 4 symmetric ones, and the force that one alone then leaves was taken out of the other two methods' relaxations. Its distances and stretching constants are given for the large supercell in r²SCAN, and for the small one in the other two.", "In each of those, force constants were calculated for the guest and its first neighbours, and for any far-moved or spin-bearing atoms and their neighbours, by moves of ±0.02 Å, with symmetry used for equivalent atoms. In r²SCAN's small supercell that was done for the nearest 19 atoms, out to about the second neighbours, and every method takes the outer ones' part from there. HSE06 and PBEsol take the change from the small supercell to the large one from r²SCAN. Further out, to about 12 Å, the change in the force constants comes from the defect's strain and the pure crystal's third-order constants.", "Each phonon's rate of scattering is the T-matrix's, which holds to all orders for one defect in an endless crystal (after Mingo and others, 2010). It's averaged over the defect's orientations, multiplied by the concentration, and added to the phonon's other rates. A rate that is given for a frequency is a weighted mean over the phonons within about 12% of it, each scaled to it as the fourth power (or within about 20% and as the square, for the pure crystal's). So near a sharp resonance it can be far from the rate at that very frequency. Mass and bonds interfere, so their separate parts don't add up to the whole. A resonance here is a frequency at which one scattering channel's phase shift rises through an odd multiple of π/2, where that channel scatters as strongly as it can. It may be sharp or very broad, and is counted only if the shift goes on by at least 0.1π before it falls back. The shifts are found with the crystal's spectrum smoothed over about 0.2% of its highest frequency, so a resonance that needs a sharper feature of that spectrum, such as a flat band's edge, isn't counted. In 200 tests on coarser grids of frequencies and wavevectors, 96% gave the same result within 3%. In the others the lowest resonance moved by up to 60%, or was found on only one grid.", "The pure crystal was relaxed in each method, at 0 K and with no thermal expansion. HSE06's was relaxed in r²SCAN with the hybrid's change in the forces and stress added, as found in a supercell of 64 atoms.", "Its harmonic force constants come from moving each atom by ±0.02 Å, in r²SCAN in a supercell of 216 atoms. HSE06's and PBEsol's are those, plus the method's own difference from r²SCAN in 64 atoms. Each supercell has one k-point, away from Γ, and a cutoff of 420 eV. The host's In has its d shell in the PAW core. The dipoles' long-range part has VASP's Born charges in PBEsol, and the electronic permittivity in r²SCAN from our DFT code. It's multiplied by 1.01 in HSE06 and 0.87 in PBEsol, as fitted to their distant force constants.", "Its third- and fourth-order constants were fitted to the forces in small, randomly shaken supercells, in r²SCAN and in PBEsol. HSE06 has no fit of its own. It takes r²SCAN's, with the third order multiplied by 1.04, the ratio of the two methods' cubic forces in one shaken supercell.", "The conductivity is the lattice's alone, with three-phonon, four-phonon and natural isotope scattering, and is a mean over directions unless one is named. Relaxation times were summed over a mesh of 29,791 wavevectors, except in the three lowest branches, which our own script summed over 6,000 distinct ones that crowd towards Γ. There the three- and four-phonon rates are interpolated, with the three-phonon ones near Γ calculated on meshes two and four times as fine. For longer waves than were calculated, both are taken to fall as the square of the frequency. What the full solution of the Boltzmann equation adds to the relaxation times' result was taken from a mesh of 9,261 wavevectors, and the tunnelling between branches was added."], "known_error": "This method missed our pass mark against measurements at 300 K. For 11 impurities that give few free carriers, r²SCAN's added thermal resistivity is typically off by a factor of 1.6, either way, where the mark was 1.5. The worst three are off by 2.5 to 3, and the conductivity itself typically by 22%. Of 21 pairs of their samples that differ clearly, 15 are in the right order. A twelfth impurity gave no result. It's much worse for dopants that give free carriers. For five in Si, 3C-SiC and GaN, the measured added resistivity is typically four times r²SCAN's, and can be far more, probably because the carriers' own scattering is left out. So these values aren't those of a crystal with that many free carriers. The change in the force constants is cut off beyond the nearest atoms, in every method alike. Against r²SCAN's own forces for a frozen sound wave, on ten dopants, that put the bonds' part of the scattering off by about 10% in the middle of the acoustic band, and by a typical factor of 1.5 (2.7 at worst) at the lowest frequencies tested, either way. Against published calculations of 12 defects, r²SCAN's added resistivity is within 40% for nine. For three shallow dopants it's about two to four times smaller than theirs, which we haven't explained."}, "results": {"r²SCAN": {"mean_conductivity_at_300_K_without_free_carriers_W_per_m_K": {"pure": 63.4, "1e17 per cm³": 61.8, "1e18 per cm³": 53.2, "1e19 per cm³": 33.6, "1e20 per cm³": 15.3, "1e21 per cm³": 5.4}, "defects_per_cm3_that_lower_it_by": {"a tenth": 5.1e+17, "half": 1.2e+19}, "with_1e20_defects_per_cm3": {"fall_at_300_K_percent": 76, "added_thermal_resistivity_at_300_K_m_K_per_kW": 49, "conductivity_at_300_K_with_part_of_the_scattering_W_per_m_K": {"the change of mass alone": 56.3, "the change of the bonds alone": 14.8}, "other_conductivities_W_per_m_K": {"at 200 K": {"pure": 114, "with_defects": 20.5}, "at 400 K": {"pure": 41.8, "with_defects": 12.5}, "at 600 K": {"pure": 23.1, "with_defects": 9.15}, "with boundaries that limit free paths to 20 nm, at 300 K": {"pure": 5.05, "with_defects": 3.22}, "with boundaries that limit free paths to 100 nm, at 300 K": {"pure": 14.2, "with_defects": 5.62}, "with boundaries that limit free paths to 1000 nm, at 300 K": {"pure": 36.9, "with_defects": 8.66}}, "below_which_half_of_the_heat_is_carried_by_relaxation_times_at_300_K": {"frequency_THz": {"pure": 1.5}, "free_path_nm": {"pure": 620}}, "mean_scattering_rates_of_phonons_at_300_K_per_ns": {"0.5 THz": {"by_the_defects": 0.35, "by_their_mass_alone": 0.0034, "by_their_bonds_alone": 0.35, "in_the_pure_crystal": 1.2}, "1 THz": {"by_the_defects": 12, "by_their_mass_alone": 0.064, "by_their_bonds_alone": 13, "in_the_pure_crystal": 5.0}, "1.5 THz": {"by_the_defects": 120, "by_their_mass_alone": 0.49, "by_their_bonds_alone": 130, "in_the_pure_crystal": 5.9}, "2 THz": {"by_the_defects": 74, "by_their_mass_alone": 2.6, "by_their_bonds_alone": 74, "in_the_pure_crystal": 20}}}, "lowest_resonance": {"frequency_THz": 1.4}, "the_guest's_neighbours": [{"to": "2 In", "distance_Å": 2.09, "stretching_constant_eV_per_Å2": 0.3}, {"to": "2 In", "distance_Å": 3.72, "stretching_constant_eV_per_Å2": -0.2}], "P's_neighbours_in_the_pure_crystal": [{"to": "4 In", "distance_Å": 2.58, "stretching_constant_eV_per_Å2": 5.6}], "principal_stiffnesses_against_moving_that_atom_alone_eV_per_Å2": {"H": [1.2, 1.6, 2.2], "P in the pure crystal": [10.5, 10.5, 10.5]}}, "HSE06": {"mean_conductivity_at_300_K_without_free_carriers_W_per_m_K": {"pure": 70.2, "1e17 per cm³": 68.4, "1e18 per cm³": 58.7, "1e19 per cm³": 36.2, "1e20 per cm³": 16.4, "1e21 per cm³": 5.79}, "defects_per_cm3_that_lower_it_by": {"a tenth": 5e+17, "half": 1.1e+19}, "with_1e20_defects_per_cm3": {"fall_at_300_K_percent": 77, "added_thermal_resistivity_at_300_K_m_K_per_kW": 47, "conductivity_at_300_K_with_part_of_the_scattering_W_per_m_K": {"the change of mass alone": 62.5, "the change of the bonds alone": 15.8}, "other_conductivities_W_per_m_K": {"at 200 K": {"pure": 124, "with_defects": 22.0}, "at 400 K": {"pure": 46.4, "with_defects": 13.4}, "at 600 K": {"pure": 26.5, "with_defects": 9.84}, "with boundaries that limit free paths to 20 nm, at 300 K": {"pure": 5.17, "with_defects": 3.29}, "with boundaries that limit free paths to 100 nm, at 300 K": {"pure": 14.8, "with_defects": 5.78}, "with boundaries that limit free paths to 1000 nm, at 300 K": {"pure": 39.8, "with_defects": 9.04}}, "below_which_half_of_the_heat_is_carried_by_relaxation_times_at_300_K": {"frequency_THz": {"pure": 1.6}, "free_path_nm": {"pure": 690}}, "mean_scattering_rates_of_phonons_at_300_K_per_ns": {"0.5 THz": {"by_the_defects": 0.29, "by_their_mass_alone": 0.003, "by_their_bonds_alone": 0.29, "in_the_pure_crystal": 1.1}, "1 THz": {"by_the_defects": 9.1, "by_their_mass_alone": 0.055, "by_their_bonds_alone": 9.8, "in_the_pure_crystal": 4.9}, "1.5 THz": {"by_the_defects": 88, "by_their_mass_alone": 0.38, "by_their_bonds_alone": 98, "in_the_pure_crystal": 4.6}, "2 THz": {"by_the_defects": 75, "by_their_mass_alone": 2.1, "by_their_bonds_alone": 75, "in_the_pure_crystal": 17}}}, "lowest_resonance": {"frequency_THz": 1.3}, "the_guest's_neighbours": [{"to": "2 In", "distance_Å": 2.09, "stretching_constant_eV_per_Å2": 0.0}, {"to": "2 In", "distance_Å": 3.72, "stretching_constant_eV_per_Å2": -0.2}], "P's_neighbours_in_the_pure_crystal": [{"to": "4 In", "distance_Å": 2.56, "stretching_constant_eV_per_Å2": 5.8}], "principal_stiffnesses_against_moving_that_atom_alone_eV_per_Å2": {"H": [1.3, 1.6, 2.0], "P in the pure crystal": [10.9, 10.9, 10.9]}}, "PBEsol": {"mean_conductivity_at_300_K_without_free_carriers_W_per_m_K": {"pure": 52.4, "1e17 per cm³": 51.1, "1e18 per cm³": 44.3, "1e19 per cm³": 28.6, "1e20 per cm³": 13.5, "1e21 per cm³": 4.98}, "defects_per_cm3_that_lower_it_by": {"a tenth": 5.3e+17, "half": 1.4e+19}, "with_1e20_defects_per_cm3": {"fall_at_300_K_percent": 74, "added_thermal_resistivity_at_300_K_m_K_per_kW": 55, "conductivity_at_300_K_with_part_of_the_scattering_W_per_m_K": {"the change of mass alone": 46.8, "the change of the bonds alone": 13.2}, "other_conductivities_W_per_m_K": {"at 200 K": {"pure": 97.6, "with_defects": 18.3}, "at 400 K": {"pure": 34.2, "with_defects": 10.9}, "at 600 K": {"pure": 18.5, "with_defects": 7.8}, "with boundaries that limit free paths to 20 nm, at 300 K": {"pure": 4.65, "with_defects": 2.98}, "with boundaries that limit free paths to 100 nm, at 300 K": {"pure": 12.4, "with_defects": 5.02}, "with boundaries that limit free paths to 1000 nm, at 300 K": {"pure": 30.6, "with_defects": 7.53}}, "below_which_half_of_the_heat_is_carried_by_relaxation_times_at_300_K": {"frequency_THz": {"pure": 1.4}, "free_path_nm": {"pure": 630}}, "mean_scattering_rates_of_phonons_at_300_K_per_ns": {"0.5 THz": {"by_the_defects": 0.5, "by_their_mass_alone": 0.0039, "by_their_bonds_alone": 0.51, "in_the_pure_crystal": 1.5}, "1 THz": {"by_the_defects": 22, "by_their_mass_alone": 0.078, "by_their_bonds_alone": 25, "in_the_pure_crystal": 4.5}, "1.5 THz": {"by_the_defects": 110, "by_their_mass_alone": 0.73, "by_their_bonds_alone": 110, "in_the_pure_crystal": 9.6}, "2 THz": {"by_the_defects": 77, "by_their_mass_alone": 3.3, "by_their_bonds_alone": 78, "in_the_pure_crystal": 27}}}, "lowest_resonance": {"frequency_THz": 1.4}, "the_guest's_neighbours": [{"to": "2 In", "distance_Å": 2.08, "stretching_constant_eV_per_Å2": 0.5}, {"to": "2 In", "distance_Å": 3.7, "stretching_constant_eV_per_Å2": -0.2}], "P's_neighbours_in_the_pure_crystal": [{"to": "4 In", "distance_Å": 2.57, "stretching_constant_eV_per_Å2": 5.6}], "principal_stiffnesses_against_moving_that_atom_alone_eV_per_Å2": {"H": [1.1, 1.5, 2.5], "P in the pure crystal": [10.2, 10.2, 10.2]}}}, "agreement": "At 300 K, 1e20 of these defects per cm³ lower the mean conductivity by 76% in r²SCAN, 77% in HSE06 and 74% in PBEsol. So the methods agree closely on the added resistivity, whose largest value is 1.18 times the smallest. Beside that of the P that it replaces, the guest's mean stiffness is 84% lower in r²SCAN, 85% lower in HSE06 and 84% lower in PBEsol. In every method the change of the bonds alone scatters more than that of mass. The lowest resonance is at 1.4 THz in r²SCAN, 1.3 THz in HSE06 and 1.4 THz in PBEsol.", "structure": {"host": {"cell_in_Å": {"r²SCAN": {"a": 5.947}, "HSE06": {"a": 5.922}, "PBEsol": {"a": 5.932}}, "sites_in_r²SCAN": [["In", "4a", 0.0, 0.0, 0.0], ["P", "4c", 0.25, 0.25, 0.25]], "starting_structure": "a measured one from the Crystallography Open Database"}, "the_guest's_place_in_r²SCAN_as_fractions_of_the_cell": [0.25, 0.405, 0.25], "nearby_atoms_in_r²SCAN_in_Å_from_the_guest_with_x_along_a_and_y_in_the_plane_of_a_and_b": [["H", 0.0, 0.0, 0.0], ["In", 1.4, 0.68, -1.4], ["In", -1.4, 0.68, 1.4], ["P", 2.97, 2.07, 0.04], ["P", -0.04, 2.07, -2.97], ["P", -2.97, 2.07, -0.04], ["P", 0.04, 2.07, 2.97], ["In", -1.8, -2.72, -1.8], ["In", 1.8, -2.72, 1.8], ["P", -2.86, -0.9, 2.86], ["P", 2.86, -0.9, -2.86], ["In", -1.51, 3.59, -1.51], ["In", 1.51, 3.59, 1.51], ["P", -3.01, -0.89, -3.01], ["P", 3.01, -0.89, 3.01]]}, "notes": {"on all the methods": ["These values are for this defect alone, spread at random, with no clusters or precipitates. The higher concentrations may be far more than the crystal can dissolve.", "A charged defect comes with free carriers or with other defects that balance its charge, and their own scattering is left out, as is any heat that carriers conduct. For a shallow dopant, the free carriers can scatter more than the dopant does.", "The charge's pull on the ions is included only within the supercell. In 16 tests in r²SCAN, carrying it on to 11 Å by Coulomb's law typically raised the added resistivity by about 10% (from −4 to +21%), so it's probably a little low here, unless other charges screen that pull. The rates at the lowest frequencies typically rose by half, and at most nearly threefold, while some others fell. In 56 more tests it moved the lowest resonance by over 10% in about a tenth, and at most by a factor of two.", "In r²SCAN the guest has moved 0.9 Å off the site of the P that it replaces, so it isn't a plain substitution.", "Spin–orbit coupling is left out.", "In r²SCAN, the added resistivity at 1e20 per cm³ changes by 2.8% without the finest mesh of wavevectors, by relaxation times, and by 0.24% if the second neighbours' own force constants come from the strain alone.", "The pure crystal's own force constants and scattering rates were calculated once beforehand, in 161 core-hours, which the runs below leave out.", "VASP prints its BRMIX warning once in a charged cell's first, rough run, since that starts from neutral atoms' density. That one is harmless."], "on HSE06": ["Left free, it lost some of the symmetry of r²SCAN's structure in the small supercell, but gained under 1 meV by that. The single k-point lacks that symmetry too and is the likely cause, so it was relaxed again with the symmetry held, and that is the structure used."]}, "run_times": ["r²SCAN relaxation in VASP, 2 runs (64 to 216 atoms): 862 to 1,408 s each on 32 vCPUs (AMD EPYC).", "r²SCAN relaxation in VASP (64 atoms): 83 s on 16 vCPUs (AMD EPYC).", "r²SCAN force constants in VASP (64 atoms): 1,203 s on 16 vCPUs (Intel Xeon).", "the change in the force constants, and the supercell's stability, 4 runs: 1 to 2 s each on 4 vCPUs (AMD EPYC, Intel Xeon).", "r²SCAN force constants in VASP, 5 runs (216 atoms): 1,067 to 1,845 s each on 32 vCPUs (AMD EPYC, Intel Xeon).", "the change in the force constants, matched between the supercells, 3 runs: 1 to 2 s each on 4 vCPUs (Intel Xeon).", "the T-matrix, and the Boltzmann equation in phono3py, 3 runs: 289 to 468 s each on 16 vCPUs (AMD EPYC, Intel Xeon).", "the scattering's phase shifts, for any resonances, 3 runs: 75 to 117 s each on 16 vCPUs (AMD EPYC, Intel Xeon).", "HSE06 relaxation in VASP, 2 runs (64 atoms): 351 to 580 s each on 16 vCPUs (Intel Xeon).", "HSE06 force constants in VASP, 2 runs (64 atoms): 1,404 to 2,050 s each on 16 vCPUs (AMD EPYC).", "PBEsol relaxation in VASP (64 atoms): 83 s on 16 vCPUs (Intel Xeon).", "PBEsol force constants in VASP (64 atoms): 349 s on 16 vCPUs (Intel Xeon)."]}